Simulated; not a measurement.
{"formula": "Ca3Al2As4", "space_group": "C2/c", "property": "surface energy and band edges", "of": {"face": "(1 1 0)", "termination": "Ca, with As at 0.42 Å beneath it as cut"}, "method": {"name": "r²SCAN on a slab, with HSE06 for the band edges that are marked so", "program": "dft", "known_error": "In our tests on ten faces, ionisation energies were on average 0.4 eV off in HSE06 and 0.8 in r²SCAN, and up to 1.1 and 1.7 too low (MgO), and seven faces' affinities 0.3 and 0.4 eV off on average, and up to 0.9 and 1.2; the surface energy is untested."}, "notes": ["The cut parts a slightly buckled plane of atoms, and a face that ends in the whole plane can have very different values.", "The cut breaks 11.0 Ca–As (2.99 to 3.02 Å) and 3.7 Al–As (2.49 Å) bonds per nm², besides 1.8 Al–Al (3.06 Å) contacts, for the two new faces together.", "The slab is bare and stoichiometric. A learned potential (PET-OMat) chose its cut and starting positions, from which r²SCAN relaxed it, with its middle held. A reconstruction may have been missed.", "The remaining notes are on the crystal's structure and ground state.", "The gap in r²SCAN is typically 20 to 30% too narrow, by our tests."], "values": {"surface_energy_J_per_m2": 0.84, "ionisation_energy_eV": 3.5, "electron_affinity_eV": 2.06, "ionisation_energy_hse06_eV": 3.65, "electron_affinity_hse06_eV": 1.92, "gap_at_face_eV": 1.44, "tensile_surface_stress_averaged_over_directions_N_per_m": 0.3, "outer_atoms_move_out_from_slab_middle_A": {"Ca": -0.2}}, "structure": {"cell": {"a": 12.982, "b": 10.108, "c": 6.636, "beta": 90.79}, "sites": [["Ca", "4e", 0, 0.0988, 0.25], ["Ca", "8f", 0.1214, 0.372, 0.9758], ["Al", "8f", 0.2038, 0.1241, 0.5891], ["As", "8f", 0.1115, 0.3294, 0.4763], ["As", "8f", 0.1544, 0.088, 0.9381]], "relaxed_in": "r²SCAN", "starting_structure": "a calculated one from the Materials Project", "slab": {"atoms": 54, "thickness_A": 23.9, "surface_cell": {"a": 6.64, "b": 8.23, "gamma": 89.4}}}, "ground_state": {"method": "r²SCAN", "program": "dft", "energy_above_hull_meV_per_atom": 0, "magnetic_order": "none"}, "notes_on_the_results": {"notes": ["Another cut of this face gives 0.81 J/m²."]}, "run_times": {"this_property": ["The learned potential PET-OMat, first guess at the structure, which DFT may not use (18 atoms): 14 s on 4 vCPUs (AMD EPYC).", "The learned potential PET-OMat, screening and relaxations of candidate slabs, 3 runs (at most 128 atoms): from 94 s (1 face) to 6.0 min (13 faces) on 16 vCPUs (AMD EPYC), summing to 9.4 min.", "r²SCAN relaxation in a fixed cell (72 atoms, 4 k-points, cell with vacuum, 5 steps): 5 s on one H100 GPU.", "r²SCAN relaxation in a fixed cell, 6 runs (cell with vacuum): from 10 s (36 atoms, 6 k-points, 4 steps) to 4.9 min (108 atoms, 2 k-points, 6 steps) on 16 vCPUs, summing to 7.4 min.", "r²SCAN relaxation in a fixed cell (72 atoms, 2 k-points, cell with vacuum, 5 steps): 2.5 min on 4 vCPUs (Intel Xeon 6975P-C).", "r²SCAN single point, 8 runs: from 11 s (18 atoms, 36 k-points) to 6.3 min (72 atoms, 6 k-points, cell with vacuum) on 4 vCPUs, summing to 10 min.", "r²SCAN single point, 14 runs: from 12 s (36 atoms, 12 k-points, cell with vacuum) to 6.1 min (108 atoms, 28 k-points, cell with vacuum) on 16 vCPUs, summing to 17 min.", "r²SCAN single point with band energies, 4 runs (cell with vacuum): from 43 s (54 atoms, 12 k-points, bands at 20 k-points) to 7.6 min (108 atoms, 6 k-points, bands at 17 k-points) on 16 vCPUs, summing to 13 min.", "r²SCAN single point with band energies, 2 runs (18 atoms, bands at 1 k-point): 14 s (16 k-points) and 21 s (36 k-points) on 4 vCPUs (Intel Xeon).", "HSE06 single point with band energies (18 atoms, 36 k-points, bands at 1 k-point): 28 s on 32 vCPUs (AMD EPYC).", "HSE06 single point, 4 runs (cell with vacuum): from 41 s (36 atoms, 4 k-points) to 2.5 min (72 atoms, 2 k-points) on 16 vCPUs, summing to 5.1 min.", "Together these used 15 vCPU-hours and 5 s of an H100.", "These runs were for 5 cuts of its faces together."]}}